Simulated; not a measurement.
{"defect": "N in place of O", "place": "1.6 Å into the amorphous In₃GaZn₂O₈ from interface 1, amorphous In₃GaZn₂O₈ under amorphous HfO₂", "stack": "amorphous HfO₂ on amorphous In₃GaZn₂O₈", "series": ["N on the O site in a stack of amorphous HfO₂ on amorphous In₃GaZn₂O₈, by its depth at interface 1, amorphous In₃GaZn₂O₈ under amorphous HfO₂"], "model": "The clean cell has 260 atoms and is 11.0 × 11.0 Å in the plane. It repeats 14 Å of amorphous In₃GaZn₂O₈ and 12 Å of amorphous HfO₂, with no vacuum. The periodic stack has 14 Å of amorphous In₃GaZn₂O₈ and 12 Å of amorphous HfO₂, with two abrupt interfaces and no hydrogen. Both glasses were melted and quenched together, with walls to keep their cations from mixing, on the learned potential NEP89, and then annealed on the learned potential PET-MAD, while a restraint kept the layers from polarising along the normal. This one was chosen from 8 that r²SCAN relaxed, by their energies, gaps, built-in fields and odd coordinations. It was quenched as InGaZnO₄, and In then replaced half of the Ga, evenly in depth and on the sites with more neighbours. r²SCAN aged it by keeping whichever of 812 local disturbances lowered it, and relaxed its atoms and its period at a fixed area. The glass rearranged on that replacement, with atoms moving by up to 2.3 Å, so a site may have other neighbours than in the InGaZnO₄ stack. The disorder of so small a cell leaves a built-in field of about 0.4 V/nm in the amorphous In₃GaZn₂O₈, in r²SCAN. It is one model of many possible local structures.", "method": "Plane-wave PAW DFT in our DFT code, with waves that fade out about a cutoff of 510 eV and end at 561, the one k-point (¼, ¼, ¼) and 0.01 eV of Gaussian smearing. The meta-GGA r²SCAN and the screened hybrid HSE06 each relaxed all the atoms, at a fixed lattice. The learned potential PET-MAD, which knows no charge, relaxed 52 starts near this site and proposed 15 forms. Rough neutral single points, and then the relaxed states' orbitals, suggested which charges could be stable with the Fermi level between about -0.3 and 3.9 eV on HSE06's scale below. No charge past ±4 was tried, nor past ±2 in a cell that differs from the clean one only by an O atom or an added H. This case is an exception, as its search went on to +5. r²SCAN relaxed the likeliest forms, and some that were built by rule, with the charge +5, +4, +3, +2, +1, 0 or −1. In each charge that it held, it also relaxed any new form among the lowest two that another learned potential found from those forms and 32 or more distortions. That search had two rounds, whose starts and forms are counted together, repeats included. The second had more and other distortions, and handed up to twice as many forms to r²SCAN. In the end each charge's Gaussian was moved across the layers from the defect's centre, by its fitted dipole over that charge and by 4 Å at most. The dipole was fitted again there, and that correction is the one used unless it gave a lower energy. The forms were then ranked again. HSE06 relaxed the lowest of them and further starts, with the charge +5, +4, +3, +2, +1, 0 or −1. Each charge's lowest state was then solved again, in every functional, with a free spin and a search for lower electronic states. A charge counts only if it stays at the defect. Its periodic images are removed by this study's own solution of Komsa and Pasquarello's model, with a Gaussian charge and a fitted dipole between layers of calculated permittivity, lined up at the far atoms. As a check, HSE06 relaxed each state again in a cell of twice the area, without that search. A layer's band edges are calculated apart, in the same functional on a k-mesh, and lined up by the potential at its inner atoms. They are the bulk material's, and lack a thin layer's confinement, though a monolayer's are those of the lone sheet. A crystal's have r²SCAN's shift from spin–orbit coupling, which nothing else has, and a glass's lie in the tails of its bands. No energy has vibrations or temperature.", "known_errors": "Against 10 measured levels of dangling bonds at Si and SiC under SiO₂, HSE06 was 0.58 eV off on average (28% of the gap). That failed our check, as it did no better between like cases than predicting no change. On Si its +1/0 levels were on average 0.31 eV too low (28%), and its 0/−1 levels 0.13 eV too high (12%). On SiC those of a C adatom over a second-layer C, which may not be the measured centre, were 2.01 eV too high (62%). Against 46 measured levels of main-group defects in bulk crystals, placed in the middle of such stacks' channels, HSE06 gave a value for 43, and was 0.13 eV off on average (7% of the gap). That missed our marks, but beat predicting no change between like cases. Against 24 measured levels of transition metals placed likewise, HSE06 was 0.18 eV off on average (13% of the gap). That passed our check. Against 9 measured levels in insulators, which are less surely assigned, HSE06 gave a value for 7, and was 0.54 eV off on average (8% of the insulator's calculated gap), mostly too low. That missed our marks, but beat predicting no change between like cases. Against 36 measured valence offsets at insulators, HSE06 was 0.73 eV off on average (36% of their size), mostly too low. That missed our marks, but beat predicting no change between like cases. HSE06's isotropic hyperfine couplings were a median of 22% from 9 measured ones. That missed our marks, but beat predicting no change between like cases. A 4×4 k-mesh moved r²SCAN's formation energies of seven defects by up to 0.03 eV (about 1%) in a stack on Si that is 12 Å wide, and a Si vacancy's by 0.18 eV (about 5%) in one of 11 Å. The search for forms had one round unless the method says two, and it can miss a lower one, above all in a glass. After one round, a harder search put some charge over 0.1 eV lower in r²SCAN in 18 of 70 random defects, by 0.55 eV on average (19% of those formation energies) and up to 1.3. After two, a third round did so in 8 of 50 others, by 0.47 eV on average (23% of those formation energies) and up to 1.0. A state with fewer than two unpaired electrons had our DFT code's light search for lower electronic states, and its standard one lowered none of 180 such states. In 139 defects, VASP's r²SCAN levels on the same structures differed by 0.02 eV on average (0.8% of the first layer's HSE06 gap).", "notes": ["In HSE06's charge +4 every held start rebonded, so that the defect left the site at which it was made, or spread into the glass. A level to a charge that stayed includes that rearrangement, which needn't be undone when the carrier returns.", "In HSE06 these atoms have left their sites in the clean stack, by up to 3.5 Å: in charge +5, N261, Zn41, O121 and O251; in charge +3, +2 and +1, O121 and O250. The energies and levels of such a charge include that rearrangement.", "In charge +1 the atoms ended in different forms in HSE06 and r²SCAN, so part of their difference is one of structure.", "In HSE06's charge +5, +3, +2 and +1 the stack has rebonded well beyond the defect, and an atom over 5 Å away has moved by over 1 Å. Its energy and levels include that rearrangement.", "A cell of twice the area moves HSE06's energy of charge +3 by -0.29 eV and +2 by -0.17 eV, so the values aren't converged to better than that.", "In HSE06's charge +5 and +4 the atoms that have moved or rebonded reach nearly or right across the cell, so that form may need its own periodic images. ", "A level within about 1 eV of an edge of amorphous In₃GaZn₂O₈ may be that of a carrier which the glass traps by itself, beside the defect."], "conventions": "Edges, levels and orbitals count from each functional's own valence edge of amorphous In₃GaZn₂O₈, where that layer comes nearest to the defect. A formation energy has the Fermi level there, and exchanges atoms with N₂ molecules and O₂ molecules. Atoms keep their numbers in the clean stack. The near atoms' places count from the defect's centre, with z across the layers. Each is at its periodic image nearest that, so a bond may cross the cell's edge. An IAO charge is an atom's charge in our DFT code's intrinsic atomic orbitals. A distortion includes any shift of whole layers against each other, which so small a cell can exaggerate.", "the_site_in_the_clean_stack_in_HSE06": {"atoms": [{"atom": "O191", "bonds_angstrom": ["Ga 1.856", "Zn 1.994", "In 2.199", "In 2.252"], "bond_angles_degrees": [93.2, 104.1, 104.6, 110.8, 120.5, 123.8], "iao_charge": -0.92}]}, "band_edges_eV": {"HSE06": {"amorphous In₃GaZn₂O₈": {"valence": 0.0, "conduction": 2.26}, "amorphous HfO₂": {"valence": -0.35, "conduction": 5.21}}, "HISS": {"amorphous In₃GaZn₂O₈": {"valence": 0.0, "conduction": 3.19}, "amorphous HfO₂": {"valence": -0.4, "conduction": 5.96}}, "TASK": {"amorphous In₃GaZn₂O₈": {"valence": 0.0, "conduction": 2.07}, "amorphous HfO₂": {"valence": -0.52, "conduction": 4.8}}, "r²SCAN": {"amorphous In₃GaZn₂O₈": {"valence": 0.0, "conduction": 1.18}, "amorphous HfO₂": {"valence": -0.45, "conduction": 4.0}}}, "lowest held charges as the Fermi level rises through the gap of amorphous In₃GaZn₂O₈": {"HSE06": ["+5", "+4", "+2", "−1"], "HISS": ["+5", "+4", "+2", "−1"], "TASK": ["+3", "+2", "−1"], "r²SCAN": ["+2", "−1"]}, "charge_transition_levels": [{"charges": "+5/+4", "eV": {"HSE06": 0.64, "HISS": 0.76, "TASK": 0.12, "r²SCAN": -0.05}, "against amorphous In₃GaZn₂O₈": {"in the gap": ["HSE06", "HISS", "TASK"], "under the valence edge": ["r²SCAN"]}, "in_HSE06": {"both_charges_can_be_the_lowest": true, "mass_weighted_distortion_angstrom_root_u": 14.8, "note": "The two charges differ in their bonds, so the distortion and any relaxation energy include that rebonding, which may have a barrier.", "from the edges of amorphous In₃GaZn₂O₈, eV": {"over_valence": 0.64, "under_conduction": 1.62}, "from the edges of amorphous HfO₂, eV": {"over_valence": 0.99, "under_conduction": 4.57}}}, {"charges": "+4/+3", "against amorphous In₃GaZn₂O₈": {"in the gap": ["HSE06", "HISS"], "under the valence edge": ["TASK", "r²SCAN"]}, "in_HSE06": {"both_charges_can_be_the_lowest": false, "mass_weighted_distortion_angstrom_root_u": 25.3, "note": "The two charges differ in their bonds, so the distortion and any relaxation energy include that rebonding, which may have a barrier.", "from the edges of amorphous HfO₂, eV": {"over_valence": 1.46, "under_conduction": 4.09}}}, {"charges": "+4/+2", "eV": {"HSE06": 0.94, "HISS": 1.36, "TASK": -0.26, "r²SCAN": -0.05}, "against amorphous In₃GaZn₂O₈": {"in the gap": ["HSE06", "HISS"], "under the valence edge": ["TASK", "r²SCAN"]}, "in_HSE06": {"both_charges_can_be_the_lowest": true, "mass_weighted_distortion_angstrom_root_u": 25.9, "note": "The two charges differ in their bonds, so the distortion and any relaxation energy include that rebonding, which may have a barrier.", "from the edges of amorphous In₃GaZn₂O₈, eV": {"over_valence": 0.94, "under_conduction": 1.32}, "from the edges of amorphous HfO₂, eV": {"over_valence": 1.29, "under_conduction": 4.26}}}, {"charges": "+3/+2", "eV": {"HSE06": 0.78, "HISS": 1.2, "TASK": 0.07, "r²SCAN": -0.04}, "against amorphous In₃GaZn₂O₈": {"in the gap": ["HSE06", "HISS", "TASK"], "under the valence edge": ["r²SCAN"]}, "in_HSE06": {"both_charges_can_be_the_lowest": false, "mass_weighted_distortion_angstrom_root_u": 5.8, "that without the shift of the whole amorphous In₃GaZn₂O₈ against the rest": 5.2, "note": "The two charges differ in their bonds, so the distortion and any relaxation energy include that rebonding, which may have a barrier.", "from the edges of amorphous In₃GaZn₂O₈, eV": {"over_valence": 0.78, "under_conduction": 1.49}, "from the edges of amorphous HfO₂, eV": {"over_valence": 1.12, "under_conduction": 4.43}, "at the fixed atoms of charge +3": {"relaxation_energy_eV": 1.43}, "at the fixed atoms of charge +2": {"vertical_level_eV": -0.38}, "eV in a cell of twice the area": 0.9}}, {"charges": "+2/+1", "eV": {"HSE06": 1.5, "HISS": 1.98, "TASK": 0.7, "r²SCAN": 0.63}, "against amorphous In₃GaZn₂O₈": {"in the gap": ["HSE06", "HISS", "TASK", "r²SCAN"]}, "in_HSE06": {"both_charges_can_be_the_lowest": false, "mass_weighted_distortion_angstrom_root_u": 3.7, "from the edges of amorphous In₃GaZn₂O₈, eV": {"over_valence": 1.5, "under_conduction": 0.76}, "from the edges of amorphous HfO₂, eV": {"over_valence": 1.85, "under_conduction": 3.7}, "at the fixed atoms of charge +1": {"vertical_level_eV": 0.15, "relaxation_energy_eV": 1.35}, "eV in a cell of twice the area": 1.55}}, {"charges": "+2/−1", "eV": {"HSE06": 1.4, "HISS": 1.94, "TASK": 0.31, "r²SCAN": 0.46}, "against amorphous In₃GaZn₂O₈": {"in the gap": ["HSE06", "HISS", "TASK", "r²SCAN"]}, "in_HSE06": {"both_charges_can_be_the_lowest": true, "mass_weighted_distortion_angstrom_root_u": 18.9, "note": "The two charges differ in their bonds, so the distortion and any relaxation energy include that rebonding, which may have a barrier.", "from the edges of amorphous In₃GaZn₂O₈, eV": {"over_valence": 1.4, "under_conduction": 0.87}, "from the edges of amorphous HfO₂, eV": {"over_valence": 1.75, "under_conduction": 3.81}, "eV in a cell of twice the area": 1.44}}, {"charges": "+1/0", "eV": {"HSE06": 1.9, "HISS": 2.43, "TASK": 0.2, "r²SCAN": 0.69}, "against amorphous In₃GaZn₂O₈": {"in the gap": ["HSE06", "HISS", "TASK", "r²SCAN"]}, "in_HSE06": {"both_charges_can_be_the_lowest": false, "mass_weighted_distortion_angstrom_root_u": 15.8, "note": "The two charges differ in their bonds, so the distortion and any relaxation energy include that rebonding, which may have a barrier.", "from the edges of amorphous In₃GaZn₂O₈, eV": {"over_valence": 1.9, "under_conduction": 0.36}, "from the edges of amorphous HfO₂, eV": {"over_valence": 2.25, "under_conduction": 3.3}, "eV in a cell of twice the area": 2.02}}, {"charges": "0/−1", "eV": {"HSE06": 0.79, "HISS": 1.4, "TASK": 0.02}, "against amorphous In₃GaZn₂O₈": {"in the gap": ["HSE06", "HISS", "TASK", "r²SCAN"]}, "in_HSE06": {"both_charges_can_be_the_lowest": false, "mass_weighted_distortion_angstrom_root_u": 11.5, "note": "The two charges differ in their bonds, so the distortion and any relaxation energy include that rebonding, which may have a barrier.", "from the edges of amorphous In₃GaZn₂O₈, eV": {"over_valence": 0.79, "under_conduction": 1.48}, "from the edges of amorphous HfO₂, eV": {"over_valence": 1.13, "under_conduction": 4.42}, "at the fixed atoms of charge 0": {"vertical_level_eV": 2.77, "relaxation_energy_eV": 1.98}, "at the fixed atoms of charge −1": {"vertical_level_eV": -0.29, "relaxation_energy_eV": 1.07}, "eV in a cell of twice the area": 0.74}}], "U = E(q+1) + E(q−1) − 2E(q), in eV, by q": {"+2": {"HSE06": 0.73, "HISS": 0.78, "TASK": 0.63, "r²SCAN": 0.66}, "+1": {"HSE06": 0.4, "TASK": -0.5, "r²SCAN": 0.06}, "0": {"HSE06": -1.12, "HISS": -1.03, "TASK": -0.18, "r²SCAN": -0.63}}, "charge_states": [{"charge": "+5", "formation_energy_eV": {"HISS": -2.97, "r²SCAN": 3.57}, "in_HSE06": {"net_spin_moment_mu_B": 0, "atoms": [{"atom": "N261", "bonds_angstrom": {"O251": 1.203, "O85": 1.273, "In26": 2.389}, "bond_angles_degrees": [115.4, 119.2, 123.4], "iao_charge": 0.37}, {"atom": "In4", "bonds_angstrom": {"O235": 2.087, "O220": 2.109, "O66": 2.112, "O196": 2.191, "O119": 2.274}, "iao_charge": 1.25, "iao_charge_in_the_clean_stack": 1.24}, {"atom": "O115", "bonds_angstrom": {"In14": 2.027, "In30": 2.124, "In34": 2.17}, "bond_angles_degrees": [104.0, 121.9, 133.2], "iao_charge": -0.83, "iao_charge_in_the_clean_stack": -0.81}, {"atom": "In5", "bonds_angstrom": {"O105": 2.059, "O250": 2.089, "O260": 2.111, "O249": 2.15, "O121": 2.272}, "iao_charge": 1.2, "iao_charge_in_the_clean_stack": 1.2}, {"atom": "O195", "bonds_angstrom": {"Ga11": 2.164, "In2": 2.169, "Hf143": 2.235, "In15": 2.271}, "bond_angles_degrees": [86.7, 91.9, 97.6, 98.1, 133.8, 161.2], "iao_charge": -0.83, "iao_charge_in_the_clean_stack": -0.85}, {"atom": "In9", "bonds_angstrom": {"O132": 2.047, "O83": 2.105, "O65": 2.141, "O260": 2.151, "O218": 2.335, "O250": 2.355}, "iao_charge": 1.19, "iao_charge_in_the_clean_stack": 1.18}, {"atom": "O121", "bonds_angstrom": {"Ga19": 1.951, "In26": 2.055, "In29": 2.143, "In5": 2.272}, "bond_angles_degrees": [95.6, 99.3, 100.7, 107.5, 125.1, 131.7], "iao_charge": -0.79, "iao_charge_in_the_clean_stack": -0.94}, {"atom": "Ga19", "bonds_angstrom": {"O76": 1.891, "O104": 1.928, "O121": 1.951, "O250": 1.967, "O209": 2.051}, "iao_charge": 1.07, "iao_charge_in_the_clean_stack": 1.0}], "new_bonds_angstrom": {"In5–O121": 2.27, "In5–O260": 2.11, "Ga11–O195": 2.16, "In15–O250": 2.37, "Ga19–O209": 2.05, "In21–O109": 2.42, "In24–O231": 2.22, "In26–O121": 2.05, "In26–N261": 2.39, "In36–O222": 2.32, "Zn41–O182": 1.92, "Zn41–O229": 2.11, "Zn55–O109": 2.06, "Zn59–O188": 2.02, "Zn60–O213": 2.09, "O85–N261": 1.27, "O92–Hf180": 2.44, "Hf171–O255": 2.57, "O251–N261": 1.2}, "broken_bonds_angstrom": {"In4–O115": 2.81, "In5–O195": 3.44, "In9–O121": 4.0, "Ga19–O251": 4.08, "In26–O251": 3.16, "In29–O251": 5.7, "In34–O209": 3.89, "Zn41–O85": 3.77, "Zn42–O260": 2.43, "Zn47–O188": 2.74, "Zn55–O76": 4.28, "Zn59–O121": 4.1, "O109–Hf147": 3.38, "O129–Hf159": 3.36, "O140–Hf179": 2.95, "Hf152–O231": 3.04, "Hf170–O229": 3.37, "Hf171–O182": 3.51}, "largest_move_of_a_host_atom_angstrom": {"within 5 Å": 3.45, "beyond": 1.42}, "localised_orbitals": [{"eV": 2.4, "spin": "both", "filling": 0.0, "share_on_the_near_atoms": 0.69, "largest_shares": {"N261": 0.32, "O251": 0.18, "O85": 0.12}}], "included_correction_for_periodic_images_eV": 1.12, "near_atoms_angstrom": {"O251": [0.56, 0.0, 1.04], "N261": [0.52, 0.53], "Ga11": [-0.93, -1.76, 0.78], "In26": [1.77, 0.45, -1.84], "O195": [-2.55, -0.34, 0.48], "O105": [0.04, -0.62, -2.83], "O85": [2.48, 0.81, 1.33], "O76": [0.37, 2.85, 0.65], "O257": [0.64, -2.64, 1.23], "O121": [0.47, 1.99], "Zn41": [-0.99, 2.24, 1.76], "In5": [-1.43, 0.79, -2.56], "O78": [-2.73, -0.62], "O95": [2.58, -1.42], "O130": [-1.46, -1.61, 2.52], "O250": [-1.9, 2.46, -1.39], "O84": [-0.94, 1.03, 3.26], "Ga19": [-0.21, 3.42, -1.06], "Hf143": [-2.65, 0.12, 2.67], "O249": [-2.68, -0.96, -2.54], "In15": [-3.72, 1.45, -0.26], "In2": [-3.46, -1.85, -0.78], "O218": [-4.18, 1.22, -2.23], "In29": [1.65, 2.91, -3.74], "In34": [2.6, -3.05, -3.04], "O104": [-0.43, 5.09, -0.13], "O260": [-2.38, 1.49, -4.32], "O209": [1.0, 4.48, -2.33], "In9": [-3.24, 3.12, -3.21], "O196": [4.63, -2.48, -2.93], "O132": [-3.31, 4.74, -1.97], "O119": [3.15, -1.6, -5.06], "O235": [-4.5, -1.19, -5.22], "O115": [3.24, -4.69, -4.3], "O65": [-2.81, 4.57, -4.74], "O83": [-5.21, 2.96, -3.93], "In4": [5.12, -2.74, -5.04], "In30": [4.78, 4.85, -4.13], "O66": [-4.75, -4.51, -4.76], "In14": [2.12, -5.34, -5.86], "O220": [4.21, -3.16, -6.9]}}, "higher_forms_without_the_electronic_search": {"r²SCAN": [{"eV_higher": 0.62, "net_spin_moment_mu_B": 0, "new_bonds_angstrom": {"In5–O218": 2.07, "In5–O260": 2.17, "Ga11–O251": 2.11, "Ga19–O209": 2.02, "In26–O121": 2.0, "In26–N261": 2.37, "Zn41–O182": 1.93, "Zn41–O229": 2.12, "Zn55–O109": 2.03, "Zn59–O188": 2.06, "Zn60–O213": 2.2, "O85–N261": 1.27, "O92–Hf180": 2.47, "Hf144–O195": 2.44, "Hf166–O194": 2.76, "Hf171–O255": 2.61, "O251–N261": 1.23}, "broken_bonds_angstrom": {"In4–O115": 2.62, "In5–O195": 4.0, "In9–O121": 4.75, "Ga19–O251": 4.18, "Ga20–O218": 2.85, "In26–O251": 3.16, "In29–O251": 5.6, "In34–O209": 3.59, "Zn41–O85": 3.43, "Zn42–O218": 2.75, "Zn47–O188": 2.56, "Zn55–O76": 3.89, "Zn59–O121": 4.28, "O109–Hf147": 2.92, "O129–Hf159": 3.34, "Hf170–O229": 3.29, "Hf171–O182": 3.47}}]}}, {"charge": "+4", "formation_energy_eV": {"r²SCAN": 3.52}, "in_HSE06": {"net_spin_moment_mu_B": 1, "atoms": [{"atom": "N261", "bonds_angstrom": {"O85": 1.314, "O251": 1.35, "In26": 2.239}, "bond_angles_degrees": [110.2, 114.6, 128.8], "iao_charge": 0.13}, {"atom": "In4", "bonds_angstrom": {"O235": 2.078, "O66": 2.11, "O220": 2.117, "O196": 2.166, "O119": 2.268}, "iao_charge": 1.25, "iao_charge_in_the_clean_stack": 1.24}, {"atom": "O115", "bonds_angstrom": {"In14": 2.022, "In30": 2.114, "In34": 2.138}, "bond_angles_degrees": [105.5, 122.2, 131.7], "iao_charge": -0.83, "iao_charge_in_the_clean_stack": -0.81}, {"atom": "In5", "bonds_angstrom": {"O250": 2.053, "O105": 2.069, "O249": 2.144, "O260": 2.15, "O121": 2.287}, "iao_charge": 1.2, "iao_charge_in_the_clean_stack": 1.2}, {"atom": "O195", "bonds_angstrom": {"In2": 2.079, "Hf143": 2.123, "In15": 2.127, "Hf144": 2.42}, "bond_angles_degrees": [90.4, 94.7, 96.5, 106.8, 110.6, 141.4], "iao_charge": -0.82, "iao_charge_in_the_clean_stack": -0.85}, {"atom": "In9", "bonds_angstrom": {"O132": 2.051, "O83": 2.119, "O65": 2.138, "O250": 2.201, "O260": 2.203, "O218": 2.321}, "iao_charge": 1.18, "iao_charge_in_the_clean_stack": 1.18}, {"atom": "O121", "bonds_angstrom": {"Ga19": 1.997, "In26": 2.06, "In29": 2.102, "In5": 2.287}, "bond_angles_degrees": [96.0, 98.1, 98.4, 105.2, 126.5, 136.9], "iao_charge": -0.8, "iao_charge_in_the_clean_stack": -0.94}, {"atom": "Ga19", "bonds_angstrom": {"O76": 1.88, "O250": 1.906, "O104": 1.948, "O209": 1.99, "O121": 1.997}, "iao_charge": 1.06, "iao_charge_in_the_clean_stack": 1.0}], "new_bonds_angstrom": {"In5–O121": 2.29, "In5–O260": 2.15, "Ga11–O251": 1.95, "Ga19–O209": 1.99, "In26–O121": 2.06, "In26–N261": 2.24, "In29–O209": 2.22, "In36–O222": 2.31, "Zn41–O182": 1.99, "Zn41–O251": 2.16, "Zn49–O99": 2.2, "Zn55–O109": 2.1, "Zn59–O188": 2.0, "Zn60–O213": 2.17, "O85–N261": 1.31, "O92–Hf180": 2.53, "Hf144–O195": 2.42, "Hf171–O255": 2.58, "O251–N261": 1.35}, "broken_bonds_angstrom": {"In4–O115": 2.89, "In5–O195": 4.03, "In9–O121": 4.04, "Ga19–O251": 3.82, "In26–O251": 2.99, "In29–O251": 5.38, "In34–O209": 3.84, "Zn41–O85": 2.97, "Zn47–O188": 2.84, "Zn55–O76": 3.97, "Zn59–O121": 4.13, "O129–Hf159": 3.39, "Hf152–O231": 3.05, "Hf170–O229": 3.28, "Hf171–O182": 3.63}, "largest_move_of_a_host_atom_angstrom": {"within 5 Å": 3.2, "beyond": 1.33}, "hirshfeld_spins": {"N261": 0.56, "O85": 0.19, "O251": 0.13}, "hyperfine_couplings_MHz": [{"atom": "N261", "isotope": "N-14", "isotropic": 47.6, "principal_values": [8.0, 9.2, 125.6]}, {"atom": "Ga11", "isotope": "Ga-69", "isotropic": 81.1, "principal_values": [74.6, 74.8, 93.8]}, {"atom": "O85", "isotope": "O-17", "isotropic": -21.8, "principal_values": [-89.6, 10.9, 13.3]}, {"atom": "O251", "isotope": "O-17", "isotropic": -11.4, "principal_values": [-57.7, 10.7, 12.7]}], "localised_orbitals": [{"eV": -0.46, "spin": "up", "filling": 1.0, "share_on_the_near_atoms": 0.91, "largest_shares": {"N261": 0.41, "O85": 0.22, "O251": 0.17}}, {"eV": 2.91, "spin": "down", "filling": 0.0, "share_on_the_near_atoms": 0.92, "largest_shares": {"N261": 0.49, "O85": 0.16, "O251": 0.11}}], "included_correction_for_periodic_images_eV": 0.68, "near_atoms_angstrom": {"O251": [-0.04, 0.05, 0.51], "N261": [1.28, 0.2, 0.28], "Ga11": [-0.62, -1.79, 0.74], "O85": [1.95, 0.75, 1.27], "Zn41": [-0.81, 1.83, 1.48], "In26": [1.68, 0.31, -1.92], "O76": [0.35, 2.91, 0.57], "O105": [-0.04, -0.59, -2.94], "In5": [-1.46, 0.85, -2.5], "O121": [0.51, 1.98, -2.23], "O78": [-1.49, -2.61, -0.6], "O257": [0.81, -2.76, 1.25], "O130": [-1.42, -1.62, 2.38], "O95": [2.59, -1.5, -1.64], "O84": [-0.93, 1.03, 3.22], "O250": [-1.83, 2.63, -1.55], "O195": [-3.47, -0.37, 0.78], "Ga19": [-0.18, 3.5, -1.13], "O249": [-2.7, -0.89, -2.43], "Hf143": [-2.67, 0.07, 2.69], "In2": [-3.48, -0.68], "In15": [-4.19, 1.46, -0.02], "O218": [-4.23, 1.32, -2.09], "In29": [1.65, 2.88, -3.75], "In34": [2.63, -3.1, -3.09], "O260": [-2.5, 1.41, -4.29], "O209": [1.01, 4.5, -2.37], "O104": [-0.4, 5.17, -0.15], "In9": [-3.25, 3.14, -3.15], "Hf144": [5.41, -1.16, 1.63], "O196": [4.68, -2.53, -2.95], "O132": [-3.4, 4.78, -1.93], "O119": [3.19, -1.63, -5.06], "O235": [-4.46, -1.17, -5.18], "O65": [-2.81, 4.55, -4.7], "O83": [-5.21, 2.94, -3.94], "O115": [3.23, -4.74, -4.32], "In4": [5.17, -2.73, -5.05], "In30": [4.79, 4.85, -4.12], "O66": [-4.74, -4.52, -4.76], "In14": [2.11, -5.39, -5.88], "O220": [4.25, -3.18, -6.9]}}, "higher_forms_without_the_electronic_search": {"HSE06": [{"eV_higher": 0.34, "net_spin_moment_mu_B": 1, "new_bonds_angstrom": {"In5–O218": 2.07, "In5–O260": 2.18, "Ga11–O251": 1.96, "Ga19–O209": 2.0, "In26–O121": 2.0, "In26–N261": 2.27, "Zn41–O182": 2.04, "Zn41–O251": 2.1, "Zn55–O109": 2.15, "Zn59–O188": 2.06, "Zn60–O213": 2.17, "O85–N261": 1.32, "O92–Hf180": 2.53, "Hf144–O195": 2.37, "Hf171–O255": 2.59, "O251–N261": 1.36}, "broken_bonds_angstrom": {"In4–O115": 2.67, "In5–O195": 4.03, "In9–O121": 4.71, "Ga19–O251": 3.96, "Ga20–O218": 2.84, "In26–O251": 2.91, "In29–O251": 5.3, "In34–O209": 3.57, "Zn41–O85": 2.8, "Zn42–O218": 2.73, "Zn47–O188": 2.62, "Zn55–O76": 3.58, "Zn59–O121": 4.27, "O129–Hf159": 3.4, "Hf170–O229": 3.19, "Hf171–O182": 3.62}}], "r²SCAN": [{"eV_higher": 0.29, "net_spin_moment_mu_B": 1, "new_bonds_angstrom": {"In5–O218": 2.06, "In5–O260": 2.19, "Ga11–O251": 1.95, "Ga19–O209": 2.01, "In26–O121": 2.01, "In26–N261": 2.29, "In29–O209": 2.2, "Zn41–O182": 2.06, "Zn41–O251": 2.09, "Zn55–O109": 2.18, "Zn59–O188": 2.07, "Zn60–O213": 2.18, "O85–N261": 1.33, "O92–Hf180": 2.5, "Hf144–O195": 2.35, "Hf171–O255": 2.57, "O251–N261": 1.39}, "broken_bonds_angstrom": {"In4–O115": 2.61, "In5–O195": 4.04, "In9–O121": 4.75, "Ga19–O251": 3.97, "Ga20–O218": 2.91, "In26–O251": 2.85, "In29–O251": 5.24, "In34–O209": 3.54, "Zn41–O85": 2.72, "Zn42–O218": 2.85, "Zn47–O188": 2.53, "Zn55–O76": 3.44, "Zn59–O121": 4.3, "O129–Hf159": 3.35, "O140–Hf179": 2.9, "Hf170–O229": 3.19, "Hf171–O182": 3.59}}]}}, {"charge": "+3", "formation_energy_eV": {"HSE06": 0.67, "HISS": -0.69, "r²SCAN": 3.46}, "in_HSE06": {"net_spin_moment_mu_B": 2, "atoms": [{"atom": "N261", "bonds_angstrom": {"O251": 1.228, "Ga11": 2.048, "Zn41": 2.285, "In26": 2.487}, "bond_angles_degrees": [92.5, 101.8, 109.8, 113.5, 114.9, 120.4], "iao_charge": -0.2}, {"atom": "O251", "bonds_angstrom": {"N261": 1.228, "In5": 2.286}, "bond_angles_degrees": [119.6], "iao_charge": -0.18, "iao_charge_in_the_clean_stack": -0.82}, {"atom": "In4", "bonds_angstrom": {"O235": 2.081, "O66": 2.106, "O220": 2.116, "O196": 2.198, "O119": 2.243}, "iao_charge": 1.24, "iao_charge_in_the_clean_stack": 1.24}, {"atom": "O115", "bonds_angstrom": {"In14": 2.039, "In30": 2.154, "In34": 2.165}, "bond_angles_degrees": [103.1, 122.4, 129.1], "iao_charge": -0.82, "iao_charge_in_the_clean_stack": -0.81}, {"atom": "In5", "bonds_angstrom": {"O105": 2.083, "O218": 2.117, "O250": 2.131, "O249": 2.168, "O260": 2.181, "O251": 2.286}, "iao_charge": 1.17, "iao_charge_in_the_clean_stack": 1.2}, {"atom": "O195", "bonds_angstrom": {"In2": 2.097, "In15": 2.145, "Hf143": 2.219, "Hf144": 2.333}, "bond_angles_degrees": [90.1, 95.0, 97.5, 101.3, 113.7, 143.4], "iao_charge": -0.83, "iao_charge_in_the_clean_stack": -0.85}, {"atom": "In9", "bonds_angstrom": {"O132": 2.045, "O65": 2.102, "O83": 2.113, "O250": 2.148, "O218": 2.222, "O260": 2.324}, "iao_charge": 1.17, "iao_charge_in_the_clean_stack": 1.18}, {"atom": "O121", "bonds_angstrom": {"Ga19": 1.882, "In26": 1.992, "In29": 2.172}, "bond_angles_degrees": [96.4, 99.3, 149.8], "iao_charge": -0.81, "iao_charge_in_the_clean_stack": -0.94}], "new_bonds_angstrom": {"In5–O218": 2.12, "In5–O251": 2.29, "In5–O260": 2.18, "Ga11–N261": 2.05, "Ga19–O209": 2.07, "In26–O121": 1.99, "In26–N261": 2.49, "In29–O209": 2.15, "Zn41–N261": 2.28, "Zn59–O188": 2.05, "Hf144–O195": 2.33, "O251–N261": 1.23}, "broken_bonds_angstrom": {"In4–O115": 2.61, "In5–O195": 3.95, "In9–O121": 4.71, "Ga19–O251": 3.31, "Ga20–O218": 2.74, "In26–O251": 3.13, "In29–O251": 4.84, "In34–O209": 3.59, "Zn42–O218": 2.79, "Zn47–O188": 2.71, "Zn59–O121": 4.31}, "largest_move_of_a_host_atom_angstrom": {"within 5 Å": 3.05}, "hirshfeld_spins": {"N261": 0.91, "O251": 0.69}, "hyperfine_couplings_MHz": [{"atom": "O251", "isotope": "O-17", "isotropic": -35.5, "principal_values": [-79.3, -58.1, 30.8]}, {"atom": "Ga11", "isotope": "Ga-69", "isotropic": 29.9, "principal_values": [15.2, 17.4, 57.0]}, {"atom": "N261", "isotope": "N-14", "isotropic": 18.9, "principal_values": [-10.3, 28.4, 38.5]}, {"atom": "In26", "isotope": "In-115", "isotropic": -16.9, "principal_values": [-26.2, -24.0, -0.6]}], "localised_orbitals": [{"eV": 1.75, "spin": "down", "filling": 0.0, "share_on_the_near_atoms": 0.94, "largest_shares": {"N261": 0.36, "O251": 0.32}}, {"eV": 2.26, "spin": "down", "filling": 0.0, "share_on_the_near_atoms": 0.93, "largest_shares": {"O251": 0.29}}], "included_correction_for_periodic_images_eV": 0.54, "near_atoms_angstrom": {"N261": [-0.23, -0.03, -0.03], "O251": [-1.23, 0.61, -0.33], "Ga11": [-0.64, -1.9, 0.7], "Zn41": [0.39, 1.49, 1.56], "In26": [1.53, 0.28, -1.76], "O85": [2.13, 0.88, 1.37], "O121": [1.13, 2.22, -1.56], "O105": [-0.19, -0.42, -2.93], "O130": [-1.27, -1.49, 2.35], "O257": [0.85, -2.73, 1.19], "O78": [-1.55, -2.66, -0.64], "In5": [-1.8, 0.84, -2.53], "O76": [-0.41, 3.1, 0.83], "O95": [2.5, -1.47, -1.48], "O84": [-0.72, 1.2, 3.06], "O195": [-3.47, -0.37, 0.85], "Hf143": [-2.5, 0.2, 2.76], "Ga19": [-0.09, 3.6, -1.14], "O250": [-1.17, 2.87, -2.53], "O249": [-2.92, -1.02, -2.53], "In2": [-3.53, -0.62], "O218": [-3.63, 1.57, -1.75], "In15": [-4.28, 1.51, 0.21], "In29": [1.54, 2.87, -3.59], "In34": [2.56, -3.1, -2.96], "O260": [-2.79, 1.29, -4.42], "In9": [-3.19, 3.21, -3.18], "Hf144": [-5.47, -1.17, 1.74], "O196": [4.58, -2.47, -2.88], "O132": [-3.37, 4.75, -1.85], "O119": [3.16, -1.56, -5.05], "O83": [-5.18, 2.93, -3.81], "O115": [3.25, -4.61, -4.36], "O235": [-4.6, -1.29, -5.34], "O65": [-2.89, 4.58, -4.75], "In4": [5.02, -2.81, -5.0], "In30": [4.72, 4.84, -4.07], "O66": [-4.81, -4.54, -4.72], "In14": [2.04, -5.38, -5.81], "O220": [4.19, -3.15, -6.92]}}, "change of HSE06's formation energy in a cell of twice the area, eV": -0.29, "higher_forms_without_the_electronic_search": {"r²SCAN": [{"eV_higher": 0.43, "net_spin_moment_mu_B": 2, "new_bonds_angstrom": {"In5–O218": 2.09, "In5–O251": 2.25, "In5–O260": 2.19, "Ga11–N261": 2.01, "Ga19–O209": 2.09, "In26–O121": 2.01, "In29–O209": 2.16, "Zn41–N261": 2.08, "Zn59–O188": 2.04, "Hf144–O195": 2.38, "O251–N261": 1.24}, "broken_bonds_angstrom": {"In5–O195": 3.96, "In9–O121": 4.76, "Ga19–O251": 3.29, "Ga20–O218": 2.91, "In29–O251": 4.37, "In34–O209": 3.52, "Zn42–O218": 2.97, "Zn47–O188": 2.8, "Zn59–O121": 4.31, "Hf170–O229": 2.86}}, {"eV_higher": 0.54, "net_spin_moment_mu_B": 0, "new_bonds_angstrom": {"In5–O218": 2.09, "In5–O251": 2.37, "Ga11–N261": 1.97, "Ga19–O209": 2.06, "In26–O121": 2.03, "In26–N261": 2.27, "In29–O209": 2.17, "Zn59–O188": 2.05, "Hf144–O195": 2.33, "O251–N261": 1.24}, "broken_bonds_angstrom": {"In5–O195": 3.99, "In9–O121": 4.73, "Ga19–O251": 3.34, "Ga20–O218": 2.9, "In26–O251": 3.0, "In29–O251": 4.79, "In34–O209": 3.55, "Zn42–O218": 2.97, "Zn47–O188": 2.66, "Zn59–O121": 4.32}}, {"eV_higher": 0.6, "net_spin_moment_mu_B": 0, "new_bonds_angstrom": {"In5–O218": 2.13, "In5–O251": 2.19, "In5–O260": 2.37, "Ga11–N261": 1.93, "Ga19–O209": 2.08, "In26–O121": 2.0, "In29–O209": 2.15, "Zn41–O251": 2.09, "Zn59–O188": 2.05, "Hf143–N261": 2.36, "O195–N261": 1.43, "O251–N261": 1.44}, "broken_bonds_angstrom": {"In4–O115": 2.57, "In5–O195": 2.96, "In9–O121": 4.75, "Ga19–O251": 3.19, "Ga20–O218": 2.61, "In26–O251": 2.71, "In29–O251": 4.65, "In34–O209": 3.64, "Zn42–O218": 2.8, "Zn47–O188": 2.68, "Zn59–O121": 4.34}}]}}, {"charge": "+2", "formation_energy_eV": {"HSE06": 1.45, "HISS": 0.51, "r²SCAN": 3.42}, "in_HSE06": {"net_spin_moment_mu_B": 1, "atoms": [{"atom": "N261", "bonds_angstrom": {"O251": 1.333, "Ga11": 1.912, "In26": 2.194, "Zn41": 2.219}, "bond_angles_degrees": [82.1, 103.9, 107.0, 110.0, 114.1, 129.3], "iao_charge": -0.41}, {"atom": "O251", "bonds_angstrom": {"N261": 1.333, "In5": 2.168}, "bond_angles_degrees": [114.5], "iao_charge": -0.43, "iao_charge_in_the_clean_stack": -0.82}, {"atom": "In4", "bonds_angstrom": {"O235": 2.084, "O66": 2.11, "O220": 2.128, "O196": 2.184, "O119": 2.235}, "iao_charge": 1.23, "iao_charge_in_the_clean_stack": 1.24}, {"atom": "O115", "bonds_angstrom": {"In14": 2.035, "In30": 2.158, "In34": 2.174}, "bond_angles_degrees": [103.2, 121.5, 129.0], "iao_charge": -0.82, "iao_charge_in_the_clean_stack": -0.81}, {"atom": "In5", "bonds_angstrom": {"O105": 2.095, "O218": 2.118, "O250": 2.142, "O251": 2.168, "O249": 2.187, "O260": 2.271}, "iao_charge": 1.18, "iao_charge_in_the_clean_stack": 1.2}, {"atom": "O195", "bonds_angstrom": {"In2": 2.096, "In15": 2.141, "Hf143": 2.189, "Hf144": 2.283}, "bond_angles_degrees": [91.7, 96.2, 99.6, 102.3, 114.4, 140.1], "iao_charge": -0.81, "iao_charge_in_the_clean_stack": -0.85}, {"atom": "In9", "bonds_angstrom": {"O132": 2.05, "O65": 2.111, "O83": 2.115, "O250": 2.134, "O218": 2.226, "O260": 2.294}, "iao_charge": 1.17, "iao_charge_in_the_clean_stack": 1.18}, {"atom": "O121", "bonds_angstrom": {"Ga19": 1.871, "In26": 2.027, "In29": 2.137}, "bond_angles_degrees": [97.3, 101.5, 144.8], "iao_charge": -0.82, "iao_charge_in_the_clean_stack": -0.94}], "new_bonds_angstrom": {"In5–O218": 2.12, "In5–O251": 2.17, "In5–O260": 2.27, "Ga11–N261": 1.91, "Ga19–O209": 2.1, "In26–O121": 2.03, "In26–N261": 2.19, "In29–O209": 2.16, "Zn41–N261": 2.22, "Zn59–O188": 2.05, "Hf144–O195": 2.28, "O251–N261": 1.33}, "broken_bonds_angstrom": {"In4–O115": 2.6, "In5–O195": 3.91, "In9–O121": 4.71, "Ga19–O251": 3.36, "Ga20–O218": 2.73, "In26–O251": 3.0, "In29–O251": 4.85, "In34–O209": 3.57, "Zn42–O218": 2.8, "Zn47–O188": 2.74, "Zn59–O121": 4.29}, "largest_move_of_a_host_atom_angstrom": {"within 5 Å": 3.04, "beyond": 1.04}, "hirshfeld_spins": {"N261": 0.49, "O251": 0.34}, "hyperfine_couplings_MHz": [{"atom": "O251", "isotope": "O-17", "isotropic": -41.3, "principal_values": [-165.6, 19.3, 22.4]}, {"atom": "N261", "isotope": "N-14", "isotropic": 28.0, "principal_values": [-3.1, -1.0, 88.0]}, {"atom": "In5", "isotope": "In-115", "isotropic": 35.3, "principal_values": [25.4, 26.6, 54.1]}, {"atom": "Ga11", "isotope": "Ga-69", "isotropic": -35.5, "principal_values": [-42.1, -40.9, -23.6]}], "localised_orbitals": [{"eV": -0.59, "spin": "up", "filling": 1.0, "share_on_the_near_atoms": 0.77, "largest_shares": {"N261": 0.34, "O251": 0.23, "O85": 0.08}}, {"eV": -0.38, "spin": "up", "filling": 1.0, "share_on_the_near_atoms": 0.86, "largest_shares": {"N261": 0.3, "O251": 0.28}}, {"eV": -0.11, "spin": "down", "filling": 1.0, "share_on_the_near_atoms": 0.92, "largest_shares": {"N261": 0.32, "O251": 0.31}}, {"eV": 2.63, "spin": "down", "filling": 0.0, "share_on_the_near_atoms": 0.92, "largest_shares": {"N261": 0.43, "O251": 0.29}}], "included_correction_for_periodic_images_eV": 0.28, "near_atoms_angstrom": {"N261": [-0.07, -0.12, -0.15], "O251": [-1.2, -0.31], "Ga11": [-0.56, -1.78, 0.67], "Zn41": [0.29, 1.42, 1.41], "In26": [1.46, 0.29, -1.66], "O85": [2.1, 0.96, 1.4], "O121": [1.16, 2.29, -1.56], "O105": [-0.22, -0.38, -2.99], "O130": [-1.27, -1.48, 2.35], "In5": [-1.78, 0.88, -2.38], "O78": [-1.55, -2.65], "O257": [0.85, -2.78, 1.18], "O76": [-0.43, 3.13, 0.83], "O95": [2.52, -1.46, -1.5], "O84": [-0.73, 1.21, 3.02], "O195": [-3.53, -0.35, 0.89], "Hf143": [-2.5, 0.19, 2.75], "Ga19": [-0.07, 3.64, -1.16], "O249": [-2.92, -0.98, -2.49], "In2": [-3.5, -1.84, -0.59], "O250": [-1.15, 2.92, -2.54], "O218": [-3.64, 1.62, -1.71], "In15": [-4.31, 1.53, 0.24], "In29": [1.55, 2.88, -3.58], "In34": [2.58, -3.07, -2.97], "O260": [-2.76, 1.32, -4.38], "In9": [-3.17, 3.23, -3.17], "Hf144": [-5.49, -1.14, 1.75], "O196": [4.6, -2.44, -2.89], "O132": [-3.35, 4.78, -1.85], "O119": [3.19, -1.53, -5.06], "O83": [-5.17, 2.96, -3.8], "O115": [3.28, -4.58, -4.37], "O235": [-4.58, -1.25, -5.32], "O65": [-2.88, 4.58, -4.77], "In4": [5.05, -2.78, -5.0], "In30": [4.74, 4.87, -4.07], "O66": [-4.79, -4.51, -4.72], "In14": [2.05, -5.36, -5.79], "O220": [4.21, -3.12, -6.92]}}, "change of HSE06's formation energy in a cell of twice the area, eV": -0.17, "higher_forms_without_the_electronic_search": {"r²SCAN": [{"eV_higher": 0.33, "net_spin_moment_mu_B": 1, "new_bonds_angstrom": {"In5–O218": 2.11, "In5–O260": 2.38, "In5–N261": 2.27, "Ga11–N261": 1.95, "Ga19–O209": 2.07, "In26–O121": 2.01, "In29–O209": 2.15, "Zn41–O251": 2.06, "Zn59–O188": 2.04, "Hf143–O251": 2.46, "Hf144–O195": 2.24, "O251–N261": 1.34}, "broken_bonds_angstrom": {"In5–O195": 3.76, "In9–O121": 4.75, "Ga19–O251": 3.51, "Ga20–O218": 2.77, "In26–O251": 3.56, "In29–O251": 5.42, "In34–O209": 3.6, "Zn42–O218": 2.83, "Zn47–O188": 2.74, "Zn59–O121": 4.33}}, {"eV_higher": 0.65, "net_spin_moment_mu_B": 1, "new_bonds_angstrom": {"In3–O251": 2.19, "In5–O218": 2.09, "In5–O251": 2.12, "In5–O260": 2.26, "Ga11–N261": 1.89, "Ga19–O209": 2.1, "In26–O121": 2.04, "In29–O209": 2.15, "Zn41–N261": 1.94, "Zn47–O251": 1.87, "Zn59–O188": 2.03, "O105–N261": 1.35, "Hf144–O195": 2.38}, "broken_bonds_angstrom": {"In3–O105": 3.27, "In5–O195": 3.94, "In9–O121": 4.74, "Ga19–O251": 4.52, "Ga20–O218": 2.95, "In29–O251": 3.7, "In34–O209": 3.5, "Zn42–O218": 3.0, "Zn47–O105": 4.18, "Zn47–O188": 2.99, "Zn59–O121": 4.32}}, {"eV_higher": 0.69, "net_spin_moment_mu_B": 1, "new_bonds_angstrom": {"In5–O218": 2.11, "In5–O260": 2.31, "In5–N261": 2.15, "Ga11–O251": 1.91, "Ga19–O209": 2.1, "In26–O121": 2.06, "In26–N261": 2.18, "In29–O209": 2.17, "Zn41–O251": 2.03, "Zn59–O188": 2.03, "Hf143–O251": 2.77, "Hf144–O195": 2.31, "O251–N261": 1.35}, "broken_bonds_angstrom": {"In5–O195": 3.83, "In9–O121": 4.78, "Ga19–O251": 4.05, "Ga20–O218": 2.76, "In26–O251": 3.21, "In29–O251": 5.55, "In34–O209": 3.52, "Zn42–O218": 2.89, "Zn47–O188": 2.84, "Zn59–O121": 4.3}}]}}, {"charge": "+1", "formation_energy_eV": {"HSE06": 2.95, "HISS": 2.5, "r²SCAN": 4.05}, "in_HSE06": {"net_spin_moment_mu_B": 0, "atoms": [{"atom": "N261", "bonds_angstrom": {"O251": 1.464, "Ga11": 1.861, "Zn41": 1.95, "In26": 2.135}, "bond_angles_degrees": [94.7, 99.8, 109.5, 113.5, 114.9, 120.9], "iao_charge": -0.71}, {"atom": "In4", "bonds_angstrom": {"O235": 2.085, "O66": 2.114, "O220": 2.137, "O196": 2.177, "O119": 2.233}, "iao_charge": 1.23, "iao_charge_in_the_clean_stack": 1.24}, {"atom": "O115", "bonds_angstrom": {"In14": 2.033, "In30": 2.164, "In34": 2.19}, "bond_angles_degrees": [103.1, 120.9, 129.1], "iao_charge": -0.82, "iao_charge_in_the_clean_stack": -0.81}, {"atom": "In5", "bonds_angstrom": {"O251": 2.049, "O105": 2.118, "O250": 2.157, "O218": 2.169, "O249": 2.19, "O260": 2.325}, "iao_charge": 1.17, "iao_charge_in_the_clean_stack": 1.2}, {"atom": "O195", "bonds_angstrom": {"In2": 2.094, "In15": 2.137, "Hf143": 2.175, "Hf144": 2.232}, "bond_angles_degrees": [93.5, 97.7, 101.5, 102.5, 113.8, 138.4], "iao_charge": -0.8, "iao_charge_in_the_clean_stack": -0.85}, {"atom": "In9", "bonds_angstrom": {"O132": 2.054, "O83": 2.114, "O250": 2.115, "O65": 2.116, "O218": 2.247, "O260": 2.285}, "iao_charge": 1.16, "iao_charge_in_the_clean_stack": 1.18}, {"atom": "O121", "bonds_angstrom": {"Ga19": 1.865, "In26": 2.04, "In29": 2.118}, "bond_angles_degrees": [99.7, 103.8, 138.3], "iao_charge": -0.81, "iao_charge_in_the_clean_stack": -0.94}, {"atom": "Ga19", "bonds_angstrom": {"O121": 1.865, "O250": 1.884, "O104": 1.893, "O76": 2.082, "O209": 2.17}, "iao_charge": 1.04, "iao_charge_in_the_clean_stack": 1.0}], "new_bonds_angstrom": {"In5–O218": 2.17, "In5–O251": 2.05, "In5–O260": 2.32, "Ga19–O209": 2.17, "In26–O121": 2.04, "In26–N261": 2.14, "In29–O209": 2.15, "Zn41–N261": 1.95, "Zn59–O188": 2.05, "Hf144–O195": 2.23, "O251–N261": 1.46}, "broken_bonds_angstrom": {"In4–O115": 2.57, "In5–O195": 3.86, "In9–O121": 4.72, "Ga19–O251": 3.41, "Ga20–O218": 2.53, "In26–O251": 3.03, "In29–O251": 4.97, "In34–O209": 3.58, "Zn42–O218": 2.71, "Zn47–O188": 2.76, "Zn59–O121": 4.28}, "largest_move_of_a_host_atom_angstrom": {"within 5 Å": 3.2, "beyond": 1.02}, "localised_orbitals": [{"eV": 0.29, "spin": "both", "filling": 1.0, "share_on_the_near_atoms": 0.92, "largest_shares": {"O251": 0.34, "N261": 0.3}}, {"eV": 0.61, "spin": "both", "filling": 1.0, "share_on_the_near_atoms": 0.94, "largest_shares": {"N261": 0.34, "O251": 0.34, "Zn41": 0.09}}], "near_atoms_angstrom": {"N261": [0.02, -0.01], "O251": [-1.39, 0.54, -0.34], "Ga11": [-0.52, -1.68, 0.59], "Zn41": [0.29, 1.33, 1.39], "In26": [1.36, 0.27, -1.59], "O85": [2.17, 1.23, 1.65], "O130": [-1.26, -1.48, 2.32], "O105": [-0.24, -0.4, -2.99], "O121": [1.19, 2.3, -1.57], "In5": [-1.83, 0.82, -2.32], "O257": [0.84, -2.77, 1.14], "O78": [-1.53, -2.64, -0.6], "O95": [2.51, -1.44, -1.51], "O76": [-0.41, 3.12, 0.87], "O84": [-0.75, 1.23, 3.04], "Hf143": [-2.49, 0.17, 2.73], "O195": [-3.57, -0.37, 0.92], "Ga19": [-0.09, 3.59, -1.14], "In2": [-3.48, -1.82], "O250": [-1.19, 2.88, -2.49], "O249": [-2.97, -1.03, -2.53], "O218": [-3.79, 1.58, -1.76], "In15": [-4.3, 0.24], "In29": [1.59, 2.86, -3.57], "In34": [2.57, -3.05, -2.97], "O104": [-0.19, 5.28, -0.3], "O260": [-2.78, 1.31, -4.38], "O209": [1.12, 4.7, -2.55], "In9": [-3.16, 3.21, -3.17], "Hf144": [-5.49, -1.15, 1.76], "O196": [4.59, -2.43, -2.89], "O132": [-3.35, 4.77, -1.85], "O119": [3.19, -1.54, -5.07], "O83": [-5.16, 2.96, -3.81], "O115": [3.29, -4.57, -4.38], "O235": [-4.59, -1.25, -5.34], "O65": [-2.87, 4.56, -4.78], "In4": [5.04, -2.79, -4.99], "In30": [4.75, 4.86, -4.06], "O66": [-4.78, -4.52, -4.72], "In14": [2.05, -5.37, -5.78], "O220": [4.21, -3.13, -6.93]}}, "change of HSE06's formation energy in a cell of twice the area, eV": -0.12, "higher_forms_without_the_electronic_search": {"r²SCAN": [{"eV_higher": 0.04, "net_spin_moment_mu_B": 0, "new_bonds_angstrom": {"In5–O218": 2.19, "In5–O251": 2.06, "In5–O260": 2.31, "Ga19–O209": 2.16, "In26–O121": 2.05, "In26–N261": 2.15, "In29–O209": 2.16, "Zn41–N261": 1.94, "Zn59–O188": 2.05, "Hf144–O195": 2.23, "O251–N261": 1.49}, "broken_bonds_angstrom": {"In5–O195": 3.88, "In9–O121": 4.75, "Ga19–O251": 3.47, "Ga20–O218": 2.49, "In26–O251": 3.08, "In29–O251": 5.01, "In34–O209": 3.58, "Zn42–O218": 2.74, "Zn47–O188": 2.72, "Zn59–O121": 4.27}}, {"eV_higher": 0.17, "net_spin_moment_mu_B": 0, "new_bonds_angstrom": {"In5–O218": 2.12, "In5–N261": 2.17, "Ga11–N261": 1.9, "Ga19–O209": 2.08, "In26–O121": 2.04, "In26–N261": 2.24, "In29–O209": 2.16, "Zn41–O251": 1.94, "Zn59–O188": 2.04, "Hf143–O251": 2.27, "Hf144–O195": 2.22, "O251–N261": 1.45}, "broken_bonds_angstrom": {"In5–O195": 3.6, "In9–O121": 4.76, "Ga19–O251": 3.55, "Ga20–O218": 2.71, "In26–O211": 2.97, "In26–O251": 3.23, "In29–O251": 5.47, "In34–O209": 3.67, "Zn42–O218": 2.78, "Zn47–O188": 2.75, "Zn59–O121": 4.34}}, {"eV_higher": 0.53, "net_spin_moment_mu_B": 0, "new_bonds_angstrom": {"In5–O218": 2.12, "In5–N261": 2.14, "Ga11–O251": 1.91, "Ga11–N261": 2.01, "Ga19–O209": 2.09, "In26–O121": 2.06, "In29–O209": 2.13, "Zn41–N261": 1.97, "Zn59–O188": 2.03, "Hf144–O195": 2.32, "O251–N261": 1.57}, "broken_bonds_angstrom": {"In4–O115": 2.61, "In5–O195": 3.44, "In9–O121": 4.73, "Ga19–O251": 4.21, "Ga20–O218": 2.73, "In29–O251": 4.83, "In34–O209": 3.65, "Zn42–O218": 2.84, "Zn47–O188": 2.84, "Zn59–O121": 4.36}}, {"eV_higher": 0.84, "net_spin_moment_mu_B": 0, "new_bonds_angstrom": {"In5–O218": 2.13, "In5–O251": 2.09, "Ga11–O251": 1.99, "Ga11–N261": 2.04, "Ga19–O209": 2.06, "In26–O121": 2.07, "In26–N261": 2.13, "In29–O209": 2.14, "Zn41–O251": 1.93, "Zn51–N261": 2.07, "Zn59–O188": 2.01, "O85–N261": 1.55}, "broken_bonds_angstrom": {"In4–O115": 2.69, "In5–O195": 3.51, "In9–O121": 4.79, "Ga19–O251": 3.75, "Ga20–O218": 2.56, "In26–O251": 3.24, "In29–O251": 5.3, "In34–O209": 3.65, "Zn42–O218": 2.89, "Zn47–O188": 2.8, "Zn51–O95": 3.02, "Zn59–O121": 4.41}}, {"eV_higher": 1.02, "net_spin_moment_mu_B": 0, "new_bonds_angstrom": {"In5–O218": 2.09, "In5–O251": 2.12, "In5–O260": 2.26, "Ga11–N261": 1.85, "In26–O121": 2.12, "In29–O209": 2.17, "Zn41–N261": 1.94, "Zn59–O188": 2.14, "Hf143–N261": 2.61, "Hf144–O195": 2.23, "O251–N261": 1.49}, "broken_bonds_angstrom": {"In5–O195": 3.88, "In9–O121": 4.83, "Ga19–O251": 2.34, "Ga20–O218": 2.89, "In29–O251": 4.06, "In34–O209": 2.94, "Zn42–O218": 2.95, "Zn47–O188": 2.54, "Zn59–O121": 4.15}}, {"eV_higher": 1.24, "net_spin_moment_mu_B": 0, "new_bonds_angstrom": {"In5–O260": 2.49, "In5–N261": 2.25, "Ga11–N261": 1.94, "Zn41–O251": 2.29, "Zn41–N261": 2.04, "Hf144–O195": 2.41, "O251–N261": 1.57}, "broken_bonds_angstrom": {"In5–O195": 3.32, "In9–O121": 3.08, "In29–O251": 3.62}}, {"eV_higher": 1.49, "net_spin_moment_mu_B": 0, "new_bonds_angstrom": {"In5–N261": 2.4, "Ga11–O105": 1.94, "Ga11–N261": 1.89, "Zn41–N261": 1.98, "Zn47–O119": 2.18, "O130–N261": 1.53, "Hf144–O195": 2.37}, "broken_bonds_angstrom": {"Ga11–O130": 2.49, "Zn47–O105": 3.22}}]}}, {"charge": "0", "formation_energy_eV": {"HSE06": 4.85, "HISS": 4.93, "r²SCAN": 4.74}, "in_HSE06": {"net_spin_moment_mu_B": 1, "atoms": [{"atom": "N261", "bonds_angstrom": {"Ga11": 1.872, "Zn41": 1.929, "In26": 2.161}, "bond_angles_degrees": [110.5, 114.5, 126.2], "iao_charge": -0.84}, {"atom": "In5", "bonds_angstrom": {"O250": 2.038, "O105": 2.054, "O249": 2.084, "O260": 2.182, "O218": 2.346}, "iao_charge": 1.17, "iao_charge_in_the_clean_stack": 1.2}, {"atom": "O195", "bonds_angstrom": {"In2": 2.112, "In15": 2.134, "Hf143": 2.177, "Hf144": 2.636}, "bond_angles_degrees": [81.8, 90.5, 92.4, 103.8, 113.9, 141.9], "iao_charge": -0.84, "iao_charge_in_the_clean_stack": -0.85}, {"atom": "In9", "bonds_angstrom": {"O132": 2.035, "O65": 2.098, "O260": 2.152, "O83": 2.192, "O121": 2.278}, "iao_charge": 1.17, "iao_charge_in_the_clean_stack": 1.18}, {"atom": "O218", "bonds_angstrom": {"Ga20": 2.06, "Zn42": 2.109, "In15": 2.122, "In5": 2.346}, "bond_angles_degrees": [78.6, 96.0, 97.1, 99.0, 152.5, 153.5], "iao_charge": -0.93, "iao_charge_in_the_clean_stack": -0.91}, {"atom": "Zn42", "bonds_angstrom": {"O235": 1.913, "O112": 2.004, "O249": 2.02, "O218": 2.109}, "bond_angles_degrees": [76.8, 80.9, 96.1, 108.6, 136.1, 170.4], "iao_charge": 1.53, "iao_charge_in_the_clean_stack": 1.53}, {"atom": "O260", "bonds_angstrom": {"Ga16": 1.882, "In9": 2.152, "In5": 2.182}, "bond_angles_degrees": [84.8, 111.4, 149.6], "iao_charge": -0.87, "iao_charge_in_the_clean_stack": -0.95}], "new_bonds_angstrom": {"In5–O260": 2.18, "Ga11–N261": 1.87, "In26–N261": 2.16, "Zn41–N261": 1.93, "Hf144–O195": 2.64}, "broken_bonds_angstrom": {"In5–O195": 3.45, "In9–O218": 2.89, "Zn42–O260": 2.52}, "largest_move_of_a_host_atom_angstrom": {"within 5 Å": 0.89, "beyond": 0.31}, "hirshfeld_spins": {"N261": 0.77}, "hyperfine_couplings_MHz": [{"atom": "In26", "isotope": "In-115", "isotropic": -158.4, "principal_values": [-164.9, -158.8, -151.4]}, {"atom": "Ga11", "isotope": "Ga-69", "isotropic": -135.4, "principal_values": [-141.9, -137.5, -126.6]}, {"atom": "N261", "isotope": "N-14", "isotropic": 29.4, "principal_values": [-9.8, -9.2, 107.3]}, {"atom": "Zn41", "isotope": "Zn-67", "isotropic": -27.3, "principal_values": [-32.1, -27.3, -22.6]}], "localised_orbitals": [{"eV": -0.3, "spin": "down", "filling": 1.0, "share_on_the_near_atoms": 0.47, "largest_shares": {"N261": 0.2, "O242": 0.11, "O85": 0.07}}, {"eV": 2.58, "spin": "down", "filling": 0.0, "share_on_the_near_atoms": 0.89, "largest_shares": {"N261": 0.62}}], "included_correction_for_periodic_images_eV": -0.02, "near_atoms_angstrom": {"N261": [0.0, 0.0, 0.0], "Ga11": [-0.6, -1.66, 0.61], "Zn41": [0.27, 1.31, 1.39], "In26": [1.37, 0.34, -1.64], "O105": [-0.33, -0.36, -2.88], "O85": [2.17, 1.16, 1.6], "O251": [1.03, 2.39, -1.55], "O257": [0.8, -2.72, 1.14], "O130": [-1.26, -1.48, 2.37], "In5": [-2.02, 0.67, -2.33], "O78": [-1.55, -2.7, -0.55], "O95": [2.39, -1.49, -1.5], "O250": [-2.07, 2.28, -1.09], "O76": [-0.41, 3.11, 1.03], "O195": [-3.23, -0.29, 0.75], "O84": [-0.72, 1.22, 3.08], "Ga19": [-0.49, 3.33, -1.06], "Hf143": [-2.46, 0.2, 2.73], "O249": [-2.96, -1.19, -2.5], "In2": [-3.53, -1.92, -0.56], "In15": [-4.16, 0.11], "O121": [-0.71, 3.63, -3.06], "O218": [-4.3, 1.07, -1.96], "O260": [-2.61, 1.42, -4.29], "In9": [-2.95, 3.28, -3.25], "Zn42": [-4.37, -0.25, -3.6], "O112": [4.71, 0.27, -3.35], "Ga20": [4.93, 2.03, -2.38], "Hf144": [5.47, -1.14, 1.73], "O132": [-3.3, 4.76, -1.9], "Ga16": [-2.2, 1.72, -6.1], "O83": [-5.06, 3.0, -3.77], "O235": [-4.63, -1.23, -5.22], "O65": [-2.88, 4.63, -4.85]}}, "change of HSE06's formation energy in a cell of twice the area, eV": 0.0, "higher_forms_without_the_electronic_search": {"HSE06": [{"eV_higher": 0.1, "net_spin_moment_mu_B": 1, "new_bonds_angstrom": {"In5–N261": 2.19, "Ga11–N261": 1.89, "In26–N261": 2.55, "Zn41–N261": 1.96}}], "r²SCAN": [{"eV_higher": 0.08, "net_spin_moment_mu_B": 1, "new_bonds_angstrom": {"In5–N261": 2.25, "Ga11–N261": 1.89, "In26–N261": 2.51, "Zn41–N261": 1.96, "Hf144–O195": 2.69}, "broken_bonds_angstrom": {"In5–O195": 3.05}}]}}, {"charge": "−1", "formation_energy_eV": {"HSE06": 5.64, "HISS": 6.32, "r²SCAN": 4.79}, "in_HSE06": {"net_spin_moment_mu_B": 0, "atoms": [{"atom": "N261", "bonds_angstrom": {"Ga11": 1.848, "Zn41": 1.936, "In5": 2.115, "In26": 2.166}, "bond_angles_degrees": [92.8, 104.8, 108.1, 109.0, 120.8, 121.4], "iao_charge": -1.13}, {"atom": "In5", "bonds_angstrom": {"O250": 2.036, "O249": 2.091, "N261": 2.115, "O105": 2.137}, "bond_angles_degrees": [81.3, 83.6, 100.2, 121.2, 124.3, 134.6], "iao_charge": 1.13, "iao_charge_in_the_clean_stack": 1.2}, {"atom": "O195", "bonds_angstrom": {"In2": 2.149, "In15": 2.158, "Hf143": 2.184, "Hf144": 2.673}, "bond_angles_degrees": [80.3, 87.4, 92.0, 103.9, 117.7, 137.1], "iao_charge": -0.84, "iao_charge_in_the_clean_stack": -0.85}], "new_bonds_angstrom": {"In5–N261": 2.12, "Ga11–N261": 1.85, "In26–N261": 2.17, "Zn41–N261": 1.94, "Hf144–O195": 2.67}, "broken_bonds_angstrom": {"In5–O195": 2.79}, "largest_move_of_a_host_atom_angstrom": {"within 5 Å": 0.33, "beyond": 0.1}, "localised_orbitals": [{"spin": "both", "filling": 1.0, "share_on_the_near_atoms": 0.77, "largest_shares": {"N261": 0.32, "O105": 0.1, "O85": 0.1, "Zn41": 0.09}}, {"eV": -0.02, "spin": "both", "filling": 1.0, "share_on_the_near_atoms": 0.72, "largest_shares": {"N261": 0.34, "O250": 0.08}}], "near_atoms_angstrom": {"N261": [-0.23, 0.01, -0.12], "Zn41": [0.2, 1.25, 1.3], "Ga11": [-0.57, -1.65, 0.61], "In26": [1.34, 0.28, -1.59], "In5": [-1.75, -1.53], "O85": [2.1, 1.15, 1.59], "O105": [-0.34, -0.32, -2.94], "O251": [1.06, 2.36, -1.51], "O257": [0.81, -2.71, 1.16], "O130": [-1.26, -1.48, 2.39], "O78": [-1.59, -2.75], "O95": [2.42, -1.5, -1.5], "O76": [-0.41, 3.12, 1.04], "O195": [-3.26, -0.24, 0.72], "O84": [-0.73, 1.23, 3.05], "O250": [-2.05, 2.42, -1.15], "Ga19": [3.38, -1.12], "Hf143": [-2.47, 0.2, 2.71], "O249": [-2.92, -1.09, -2.36], "In2": [-3.55, -1.98, -0.51], "In15": [-4.32, 1.56, 0.18], "Hf144": [5.43, -1.14, 1.74]}}, "change of HSE06's formation energy in a cell of twice the area, eV": -0.05, "higher_forms_without_the_electronic_search": {"r²SCAN": [{"eV_higher": 1.29, "net_spin_moment_mu_B": 0, "new_bonds_angstrom": {"In5–O260": 2.13, "Ga11–N261": 1.89, "Ga17–O121": 2.09, "Ga19–N261": 1.97, "In26–N261": 2.2, "Zn41–N261": 1.97, "Hf144–O195": 2.49}, "broken_bonds_angstrom": {"In5–O195": 3.56, "Ga19–O104": 3.37, "Ga19–O121": 3.55, "Zn42–O260": 2.69}}]}}], "agreement_of_the_functionals": {"formation_energies_of_one_sign": "4 of 7"}, "run_times": ["r²SCAN relaxation in our DFT code (260 atoms): 135 s on 16 vCPUs (AMD EPYC).", "search of the defect's forms with the learned potential PET-MAD, 2 runs (260 atoms): 187 to 309 s each on 16 vCPUs (AMD EPYC).", "r²SCAN single point with a search for lower states in our DFT code (260 atoms): 209 s on 32 vCPUs (AMD EPYC).", "r²SCAN rough single points on the proposed forms in our DFT code, 3 runs (260 atoms): 243 to 379 s each on 16 vCPUs (AMD EPYC 9755, Intel Xeon 6975P-C).", "r²SCAN relaxation in our DFT code, 50 runs (260 atoms): 14 to 64 s each on one H100.", "relaxations with a learned potential, and not DFT, 11 runs (260 atoms): 8 to 22 s each on one shared H100.", "r²SCAN single point with a search for lower states in our DFT code, 8 runs (260 atoms): 18 to 43 s each on one H100.", "HSE06 relaxation in our DFT code (260 atoms): 35 s on one H200.", "HSE06 single point with a search for lower states in our DFT code (260 atoms): 1,199 s on 32 vCPUs (AMD EPYC).", "HSE06 relaxation in our DFT code, 18 runs (260 to 520 atoms): 29 to 157 s each on one H100.", "HSE06 single point with a search for lower states in our DFT code, 13 runs (260 atoms): 65 to 427 s each on one H100.", "HISS single point with a search for lower states in our DFT code, 7 runs (260 atoms): 83 to 225 s each on one H100.", "HISS single point with a search for lower states in our DFT code (260 atoms): 1,479 s on 32 vCPUs (AMD EPYC).", "TASK single point with a search for lower states in our DFT code, 7 runs (260 atoms): 19 to 42 s each on one H100.", "TASK single point with a search for lower states in our DFT code (260 atoms): 177 s on 32 vCPUs (AMD EPYC)."]}